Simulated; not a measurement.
{"formula": "TbWC2", "space_group": "Pnma", "property": "surface energy and work function", "of": {"face": "(0 0 1)", "termination": "C, with W at 1.00 Å beneath it as cut"}, "method": {"name": "r²SCAN on a slab", "program": "our DFT code", "known_error": "In our r²SCAN tests, work functions were 0.2 eV too low on average and up to 0.7 (37 faces of 16 crystals), and five elements' mean surface energies within 21% of measurement; compounds' are untested."}, "notes": ["The surface stress is rough: in our test on one face of a metal, it went from 0.8 to 1.9 N/m with the mesh and the thickness.", "The slab is bare and stoichiometric. A learned potential (PET-OMat) chose its cut and starting positions, from which r²SCAN relaxed it. A reconstruction may have been missed, and no other thickness was tried.", "The values leave out spin–orbit coupling.", "The remaining notes are on the crystal's structure and ground state.", "Tb is calculated as trivalent, with its 4f electrons held in the core, so their moment and levels are left out. Its PAW file is pslibrary's, regenerated with an added f projector that was set by agreement with VASP.", "The ground state's values with spin–orbit coupling are our DFT code's without it, plus the changes that VASP finds in r²SCAN, since our DFT code can't add it with our PAW files that hold 4f electrons in the core."], "values": {"surface_energy_J_per_m2": 1.81, "work_function_eV": 4.34, "tensile_surface_stress_averaged_over_directions_N_per_m": -2.3, "outer_atoms_move_out_from_slab_middle_A": {"C": -0.24}}, "structure": {"cell": {"a": 5.732, "b": 3.391, "c": 10.786}, "sites": [["Tb", "4c", 0.0865, 0.25, 0.1371], ["W", "4c", 0.4036, 0.25, 0.8888], ["C", "4c", 0.1596, 0.25, 0.7527], ["C", "4c", 0.2188, 0.25, 0.4819]], "relaxed_in": "r²SCAN", "starting_structure": "a calculated one from the Materials Project", "slab": {"atoms": 16, "thickness_A": 10.8, "surface_cell": {"a": 3.39, "b": 5.73, "gamma": 90.0}}}, "ground_state": {"method": "r²SCAN", "program": "our DFT code", "energy_above_hull_meV_per_atom": 5, "magnetic_order_without_4f_moments": "none"}, "notes_on_the_results": {"notes": ["The cut breaks 20.6 Tb–C (2.63 Å), 10.3 Tb–Tb (3.55 Å), 10.3 Tb–W (3.24 Å), 10.3 W–C (2.28 Å) and 10.3 W–W (3.14 Å) bonds per nm², for the two new faces together."]}, "run_times": {"this_property": ["The learned potential PET-OMat, first guess at the structure, which DFT may not use (16 atoms): 14 s on 4 vCPUs (AMD EPYC).", "The learned potential PET-OMat, screening and relaxations of candidate slabs, 3 runs (at most 112 atoms): from 28 s (1 face) to 4.3 min (14 faces) on 16 vCPUs, summing to 6.1 min.", "Our DFT code, r²SCAN relaxation in a fixed cell, 3 runs (cell with vacuum): from 8 s (16 atoms, 77 k-points, 7 steps) to 41 s (48 atoms, 33 k-points, 7 steps) on 16 vCPUs, summing to 83 s.", "Our DFT code, r²SCAN single point, 6 runs: from 10 s (16 atoms, 1,120 k-points) to 1.8 min (32 atoms, 96 k-points, cell with vacuum) on 16 vCPUs, summing to 4.0 min.", "Together these used 3.1 vCPU-hours.", "These runs were for 3 cuts of its faces together."]}}